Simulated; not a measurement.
{"title": "The residual resistivity of Al2Ca (C15) with Al on sites of Ca, 5.9 for each 100 of all its sites, which is 18% of its Ca sites", "composition, at.%": {"Ca": 27.5, "Al": 72.5}, "the perfect crystal": "Al2Ca (C15), Fd-3m (227)", "series": ["The residual resistivity of Al2Ca (C15) with Al on sites of Ca", "The residual resistivity of Al2Ca (C15) with defects, about 6 for each 100 of all the crystal's sites", "The residual resistivity of aluminides with Al on sites of the other element, about 6 for each 100 of all the crystal's sites"], "method": "The Kubo–Greenwood formula, summed by our own script on the levels and velocities of plane-wave PAW DFT in VASP 6.6.1, in r²SCAN, PBEsol and LDA, all on structures that PBEsol relaxed at 400 eV on 2×2×2 k-points. Each method has one self-consistent run on each cell, on 8 other inequivalent k-points, at 400 eV, with a Gaussian smearing of 0.1 eV and the PBE PAW datasets Al and Ca_sv. The runs have no spin, and no moments were tried. A periodic cell conducts perfectly by itself, so each one's conductivity, as a mean over directions, was summed with an added scattering rate η of 0.1 to 0.5 eV (a Lorentzian's half width), and fitted to 1/(ρ + aη) + cη. The result is the cells' mean ρ, and the extrapolation is our own. The atoms are at rest, so it leaves out phonons, as well as grain boundaries, surfaces, spin–orbit coupling and localisation beyond the cell.", "structures found by": "Three supercells of different shapes each had 68 Ca and 136 Al sites. In each, 12 random Ca atoms were replaced by Al. Each cell was shaken and relaxed on the learned potential PET-MAD, and PBEsol then relaxed its atoms and its cell. The disorder is frozen in, and wasn't annealed. We didn't calculate whether the crystal would hold so much, or would hold it in this form, so a real film may instead have other defects, clusters or a second phase.", "our tests": "We compared about 680 of our results with about 3 defects for each 100 sites, in PBEsol, with the dilute limit by another method and program, which they needn't match exactly. In hosts with ample carriers, about 530 defects with no spin gave a median of 0.99 times that limit, with four fifths between 0.78 and 1.22 times, and all between 0.3 and 2.5. Another 70 weak scatterers, whose limit is under 5 µΩ·cm, gave 0.8 to 2.3 times, and 34 that were run with spin 0.2 to 1.9. In semimetals and other hosts with few carriers, 46 gave 0.1 to 3.3 times. That leaves out the cases that we call unresolved and ten whose guests lay in another place, and no larger amount was compared. The functionals share these errors, so their spread is no bound on them.", "lab check": "This method narrowly passed its lab check on crystals. r²SCAN (or PBEsol, for three with moments) was off by a factor of 1.32 on average, where our limit for passing is 1.35, against the measured residual resistivities of 21 crystals with 2 to 26% of vacancies or solutes. It gave 0.6 to 1.3 times the measured value, but 3.5 times for one nitride whose perfect crystal is unstable. It put in the right order all ten pairs that differ only in amount, and whose measured values differ by over 20%. None had interstitials or exchanged atoms, and none was of NiAl, TiN, Ru, Mo, Rh or Ir.", "results": {"r²SCAN": {"the residual resistivity, in µΩ·cm": 32.5, "the same from each cell alone, µΩ·cm": [33.8, 29.5, 34.2], "the same from η of 0.2 to 0.6 eV, µΩ·cm": 35.3, "the same for the perfect crystal, which should give zero, µΩ·cm": 1.8, "states at the Fermi level, per eV and atom": 0.41, "the perfect crystal's states there": 0.38}, "PBEsol": {"the residual resistivity, in µΩ·cm": 32.2, "the same from each cell alone, µΩ·cm": [33.7, 29.6, 33.2], "the same from η of 0.2 to 0.6 eV, µΩ·cm": 35.1, "the same for the perfect crystal, which should give zero, µΩ·cm": 2.1, "states at the Fermi level, per eV and atom": 0.45, "the perfect crystal's states there": 0.42}, "LDA": {"the residual resistivity, in µΩ·cm": 32.7, "the same from each cell alone, µΩ·cm": [34.4, 30.3, 33.6], "the same from η of 0.2 to 0.6 eV, µΩ·cm": 35.7, "the same for the perfect crystal, which should give zero, µΩ·cm": 2.2, "states at the Fermi level, per eV and atom": 0.46, "the perfect crystal's states there": 0.43}}, "the methods' range, as % of their mean": 2, "the resistivity over the number of defects for each 100 of all the sites, µΩ·cm": {"r²SCAN": 5.5, "PBEsol": 5.5, "LDA": 5.6}, "each element's rough share of the states at the Fermi level within the atoms' spheres, in r²SCAN, %": {"Ca": 38, "Al": 62}, "the relaxed cells, in PBEsol": {"density, g/cm³": 2.5, "the perfect crystal's density, g/cm³": 2.49, "swelling over the perfect crystal with as many sites, % by volume (unsure by 0.5 points or more)": -2.7, "the largest principal strain of any cell against the perfect crystal, at equal volumes, % (unsure by up to 2 points)": 0.4, "rms move of the atoms from their sites, Å": 0.09, "shortest and typical distance from an atom of the first element to the nearest of the second, Å": {"Ca–Ca": [3.38, 3.43], "Ca–Al": [3.14, 3.21], "Al–Al": [2.69, 2.76]}}, "the first cell": {"vectors, Å": [[3.939, -11.788, 7.863], [-11.801, -7.867, -3.951], [7.868, -7.888, -15.765]], "atoms, Å": [["Al", 0.96, -14.74, -14.76], ["Al", 0.96, -12.74, -12.85], ["Al", 2.94, -14.76, -12.79], ["Al", 2.92, -12.8, -14.76], ["Al", -3.86, -15.75, -15.64], ["Al", 4.86, -10.85, -14.76], ["Al", 4.89, -8.88, -12.77], ["Al", 6.83, -10.83, -12.79], ["Al", 6.85, -8.9, -14.76], ["Al", 3.76, -15.57, -8.15], ["Al", 1.02, -18.7, -10.85], ["Al", 1.03, -16.69, -8.91], ["Al", 2.96, -18.71, -8.9], ["Al", 2.95, -16.71, -10.83], ["Al", 4.86, -14.77, -10.82], ["Al", 4.86, -12.8, -8.89], ["Al", 6.84, -14.79, -8.87], ["Al", 6.85, -12.79, -10.83], ["Al", 2.03, -13.87, -9.76], ["Al", -2.97, -18.67, -14.78], ["Al", -2.94, -16.69, -12.83], ["Al", -0.96, -18.68, -12.8], ["Al", -1.01, -16.7, -14.78], ["Al", 1.0, -22.62, -6.91], ["Al", 0.99, -20.64, -4.97], ["Al", -0.97, -10.82, -12.83], ["Al", 2.98, -20.67, -6.94], ["Al", 4.93, -18.69, -6.91], ["Al", 4.95, -16.74, -4.94], ["Al", 6.92, -18.69, -4.9], ["Al", 6.89, -16.76, -6.89], ["Al", 8.84, -14.78, -6.89], ["Al", -2.96, -20.65, -8.88], ["Al", -0.97, -22.62, -8.86], ["Al", -0.97, -20.67, -10.84], ["Al", 1.94, -9.89, -6.0], ["Al", -2.94, -14.73, -10.84], ["Al", -2.89, -12.79, -8.84], ["Al", -0.92, -14.73, -8.9], ["Al", -0.96, -12.77, -10.84], ["Al", -6.0, -13.8, -9.79], ["Al", 0.98, -10.84, -10.84], ["Al", 1.01, -8.89, -8.86], ["Al", 2.94, -10.83, -8.87], ["Al", 2.96, -8.87, -10.81], ["Al", 4.93, -6.89, -10.78], ["Al", -6.9, -12.77, -12.78], ["Al", -4.9, -14.75, -12.81], ["Al", -4.9, -12.79, -14.75], ["Al", -2.93, -18.64, -6.93], ["Al", -2.92, -16.68, -4.99], ["Al", -0.95, -18.64, -4.99], ["Al", -0.94, -16.67, -6.96], ["Al", 1.03, -14.73, -6.97], ["Al", 0.97, -12.79, -4.99], ["Al", 2.94, -14.73, -4.97], ["Al", 2.93, -12.79, -6.96], ["Al", -1.92, -13.7, -5.91], ["Al", 4.9, -10.79, -6.91], ["Al", 4.95, -8.82, -4.93], ["Al", -4.92, -18.67, -8.89], ["Al", -4.91, -16.67, -10.84], ["Al", 6.06, -13.67, 1.88], ["Al", 1.0, -18.67, -3.01], ["Al", 0.98, -16.71, -1.03], ["Al", -0.97, -6.9, -8.89], ["Al", 2.97, -16.71, -3.0], ["Al", -4.16, -19.82, -3.84], ["Al", 4.92, -14.73, -2.99], ["Al", 4.93, -12.77, -1.01], ["Al", 6.88, -14.69, -0.97], ["Al", 6.88, -12.76, -2.97], ["Al", -2.9, -10.87, -6.9], ["Al", -2.93, -8.89, -4.95], ["Al", -0.96, -10.86, -4.98], ["Al", -0.94, -8.88, -6.92], ["Al", 1.03, -6.91, -6.89], ["Al", 1.01, -4.92, -4.94], ["Al", 2.99, -6.88, -4.95], ["Al", 2.97, -4.91, -6.88], ["Al", -6.93, -10.77, -10.84], ["Al", -2.94, -20.67, -1.02], ["Al", -4.91, -10.85, -8.87], ["Al", -0.98, -20.66, -2.98], ["Al", -2.95, -14.75, -3.02], ["Al", -2.96, -12.78, -1.02], ["Al", -0.99, -14.75, -1.03], ["Al", -1.01, -12.8, -3.03], ["Al", 0.97, -10.83, -3.02], ["Al", 0.97, -8.86, -1.04], ["Al", 2.96, -10.83, -1.03], ["Al", 2.98, -8.85, -3.0], ["Al", -3.64, -12.01, -4.22], ["Al", -6.83, -14.73, -6.94], ["Al", -6.86, -12.78, -4.96], ["Al", -4.86, -14.71, -4.97], ["Al", -4.85, -12.79, -6.91], ["Al", -2.94, -18.7, 0.96], ["Al", -2.96, -16.7, 2.95], ["Al", -4.92, -6.91, -4.93], ["Al", -0.99, -16.72, 0.95], ["Al", 0.99, -14.75, 0.96], ["Al", 0.98, -12.78, 2.95], ["Al", 2.96, -14.76, 2.93], ["Al", 2.96, -12.77, 0.95], ["Al", 4.96, -10.85, 0.95], ["Al", -6.86, -16.73, -1.03], ["Al", -4.9, -18.74, -1.06], ["Al", -4.89, -16.73, -3.01], ["Al", -6.9, -10.78, -2.95], ["Al", -6.92, -8.82, -0.96], ["Al", -4.94, -10.8, -0.98], ["Al", -4.94, -8.85, -2.94], ["Al", -2.97, -6.92, -2.97], ["Al", -2.98, -4.94, -0.98], ["Al", -0.99, -6.91, -1.01], ["Al", -0.98, -4.94, -2.97], ["Al", 1.0, -2.97, -2.98], ["Al", -10.82, -8.87, -4.94], ["Al", -8.84, -10.82, -4.95], ["Al", -8.84, -8.88, -6.94], ["Al", 3.94, -19.63, -11.72], ["Al", -6.88, -14.74, 0.96], ["Al", 1.01, -20.67, -12.82], ["Al", -4.92, -14.73, 2.96], ["Al", -4.91, -12.78, 0.97], ["Al", -2.97, -10.82, 0.97], ["Al", 4.91, -16.75, -12.8], ["Al", -1.02, -10.81, 2.96], ["Al", -0.99, -8.86, 0.96], ["Al", 0.99, -6.89, 0.97], ["Al", 8.84, -12.79, -12.8], ["Al", -8.84, -14.74, -1.02], ["Al", -8.85, -12.77, -2.98], ["Al", 4.9, -22.61, -10.83], ["Al", 4.91, -20.67, -8.86], ["Al", 2.9, -10.83, -16.71], ["Al", -1.02, -12.76, 4.94], ["Al", 0.97, -10.83, 4.93], ["Al", 8.83, -16.75, -8.87], ["Al", 10.8, -18.72, -8.86], ["Al", 2.94, -8.87, 4.91], ["Al", 0.07, -11.66, -15.58], ["Al", 1.92, -10.03, -13.98], ["Al", -2.97, -14.78, -18.71], ["Al", 1.0, -24.6, -8.86], ["Al", -1.04, -14.76, -16.73], ["Al", 2.93, -24.59, -10.84], ["Ca", 3.82, -11.83, -11.82], ["Ca", 5.92, -9.79, -9.87], ["Ca", -1.94, -13.73, -13.83], ["Ca", 5.81, -13.84, -6.01], ["Ca", -3.92, -19.69, -11.84], ["Ca", -1.97, -17.67, -9.87], ["Ca", 0.06, -15.7, -11.81], ["Ca", 4.0, -19.72, -4.06], ["Ca", 5.91, -17.72, -1.96], ["Ca", 7.88, -15.71, -3.95], ["Ca", -2.04, -21.53, -5.84], ["Ca", 0.02, -19.68, -7.91], ["Ca", 2.07, -17.6, -6.02], ["Ca", 0.06, -11.86, -7.88], ["Ca", 3.96, -7.86, -7.8], ["Ca", -4.01, -11.85, -11.77], ["Ca", -1.93, -9.86, -9.86], ["Ca", -0.04, -15.7, -4.03], ["Ca", 1.97, -13.75, -2.01], ["Ca", 3.89, -11.75, -4.03], ["Ca", -5.83, -17.74, -5.9], ["Ca", -3.89, -15.63, -7.89], ["Ca", 3.99, -15.65, 0.03], ["Ca", -2.03, -17.78, -2.09], ["Ca", 0.05, -7.94, -4.01], ["Ca", 1.98, -5.91, -2.01], ["Ca", -7.85, -11.77, -7.97], ["Ca", -5.8, -9.93, -5.85], ["Ca", -3.93, -7.87, -7.9], ["Ca", -1.93, -5.91, -5.93], ["Ca", -0.03, -11.8, -0.02], ["Ca", 1.98, -9.84, 1.94], ["Ca", -7.84, -15.72, -3.96], ["Ca", -5.82, -13.68, -2.09], ["Ca", -2.03, -9.92, -2.09], ["Ca", -0.03, -15.74, 3.93], ["Ca", 1.97, -13.78, 5.89], ["Ca", 3.99, -11.87, 3.85], ["Ca", -5.91, -17.72, 1.92], ["Ca", -3.93, -15.73, -0.03], ["Ca", -2.01, -13.71, 2.01], ["Ca", -3.96, -7.89, 0.0], ["Ca", 5.88, -13.79, -13.8], ["Ca", -0.01, -3.94, 0.01], ["Ca", -9.93, -9.78, -1.93], ["Ca", -7.88, -7.86, -3.92], ["Ca", -5.98, -5.83, -1.88], ["Ca", 5.81, -17.68, -9.82], ["Ca", 7.85, -15.76, -11.83], ["Ca", -1.98, -21.66, -13.81], ["Ca", -7.87, -11.78, -0.01], ["Ca", 2.02, -17.76, -13.74], ["Ca", 7.8, -19.73, -7.83], ["Ca", 9.88, -17.79, -5.83], ["Ca", 0.01, -23.62, -11.82], ["Ca", 2.07, -21.65, -9.85]]}, "run_times": ["relaxations with the learned potential PET-MAD, and not DFT, 4 runs (204 atoms): 26 to 37 s each on 4 vCPUs (AMD EPYC, Intel Xeon).", "PBEsol relaxation, in VASP, 4 runs (204 atoms): 811 to 2,020 s each on 32 vCPUs (AMD EPYC).", "r²SCAN single point with optical matrix elements, in VASP, 6 runs (204 atoms): 2,422 to 3,619 s each on 32 vCPUs (AMD EPYC, Intel Xeon).", "PBEsol single point with optical matrix elements, in VASP, 6 runs (204 atoms): 1,524 to 2,247 s each on 32 vCPUs (AMD EPYC).", "LDA single point with optical matrix elements, in VASP, 6 runs (204 atoms): 1,117 to 2,556 s each on 32 vCPUs (AMD EPYC, Intel Xeon)."]}